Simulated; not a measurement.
{"formula": "Sc5Hf", "space_group": "Amm2", "property": "orbital make-up of the electronic states", "method": {"name": "r²SCAN, with Löwdin's projections of the states", "program": "our DFT code", "known_error": "In our tests on 61 crystals, our DFT code and VASP agreed within 0.05 eV on a centre and 1 point on a share nine times in ten, but another choice of orbitals often changes a share by 10 to 60% of itself, and typically moves a centre by 0.1 eV, or by 0.3 for an early metal's d and 0.7 for a metal's p."}, "notes": ["Our DFT code projects the states on free atoms' orbitals, made orthogonal by Löwdin's method, and our own script averages over energy, so counts and shares are approximate.", "A shell's centre is the mean energy of the middle 80% of its filled states, over all its element's atoms, and its marks are the means around their 10% and 90% points. Its count includes its share of the bonds, so a formally empty shell has one too.", "Energies are from the Fermi level, and states are counted down to −17 eV. A shell may have gaps between its marks, so its centre is a mean and needn't be a level. Weight in a distant band can pull a mark far out, and the centre too.", "Densities of states are of both spins, and are converged to about 5%, except beside narrow peaks and in dips. Those at the Fermi level are averaged over about 0.1 eV, so beside a steep edge they take in its tail.", "The rest of the states lies in shells that aren't named, such as most elements' outer s, or in no orbital, as between the atoms. Most metals' empty p shells aren't projected on, so their neighbours' counts and shares take in part of that weight.", "The d shell of Sc is wide enough to take in part of the neighbours' states, so its weight in the filled states and at the Fermi level can be too high.", "These states are calculated without spin–orbit coupling, which would split Hf 5d."], "caution": "The crystal's structure or ground state is in some doubt; see the notes after the results.", "structure": {"cell": {"a": 5.246, "b": 3.265, "c": 17.018}, "sites": [["Sc", "2a", 0, 0, 0], ["Sc", "2a", 0, 0, 0.3314], ["Sc", "2a", 0, 0, 0.6632], ["Sc", "2b", 0.5, 0, 0.2182], ["Sc", "2b", 0.5, 0, 0.891], ["Hf", "2b", 0.5, 0, 0.553]], "relaxed_in": "r²SCAN", "starting_structure": "a calculated one from the Alexandria database"}, "values": {"filled_shells": {"Sc 3d": {"electrons_per_atom": 1.8, "centre_eV": -0.95, "lower_mark_eV": -2.2, "upper_mark_eV": -0.2}, "Hf 5d": {"electrons_per_atom": 3.2, "centre_eV": -1.04, "lower_mark_eV": -2.3, "upper_mark_eV": -0.2}}, "states_at_the_fermi_level_per_eV_per_atom": 1.1, "mean_states_per_eV_per_atom_in_ranges_from_the_fermi_level": {"−1.5 to 0 eV": 1.23, "−0.3 to 0 eV": 1.22, "0 to 0.3 eV": 1.02, "0 to 1.5 eV": 1.49}, "shares_at_the_fermi_level_percent": {"Sc 3d": 67, "Hf 5d": 19, "the rest": 14}, "states_at_the_fermi_level_per_eV_per_atom_of_its_element": {"Sc 3d": 0.88, "Hf 5d": 1.22}}, "ground_state": {"method": "r²SCAN", "program": "our DFT code", "energy_above_hull_meV_per_atom": 32, "magnetic_order": "ferromagnetic", "kind_of_order_is_decided_in_this_method": false}, "notes_on_the_results": {"notes": ["Within 1.5 eV of the Fermi level the density of states, per eV and atom and averaged over about 0.1 eV, is highest (2.19) at +1.40 eV. Within 1.5 eV of the Fermi level it is lowest (0.86) at the lower end of that range.", "The remaining notes are on the crystal's structure and ground state.", "The magnetic order is undecided, since the lowest states are too close to rank with confidence. DFT often gives a metal weak moments that the real one lacks, so this one's may not be real."]}, "run_times": {"this_property": ["Our DFT code, r²SCAN single point with density of states (6 atoms, 847 k-points, 5,200-point k-mesh for the density of states, spin-polarised): 2.2 min on 16 vCPUs (AMD EPYC)."]}}